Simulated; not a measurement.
{"formula": "Na2SrV4O12", "space_group": "P4/nbm", "property": "electric field gradients and quadrupole couplings", "method": {"name": "r²SCAN", "program": "dft", "known_error": "In our tests on 74 crystals, 83 quadrupole couplings of various elements lay typically 10% from the measured ones, and within 25% four times in five, though small ones can be far off."}, "notes": ["The gradients are for atoms at rest. Vzz is the tensor's principal value of largest size. A coupling is the size of eQVzz/h, for the isotope's tabulated quadrupole moment Q (Stone, IAEA, INDC(NDS)-0833, 2021). A site's number counts its element's sites in the structure's order.", "The remaining notes are on the crystal's structure and ground state.", "In a chromate or an alkali metal's vanadate, the gap in r²SCAN can be too wide, as four were by 15 to 23% in our tests."], "caution": "Some of these results are doubtful; see the notes after them.", "values": {"sites": {"Na": {"Vzz_1e21_V_per_m2": 0.95, "asymmetry": 0.02, "Vzz_axis": "towards a neighbouring O", "isotope": "23Na", "quadrupole_coupling_size_MHz": 2.39, "highest_NQR_line_MHz": 1.19}, "Sr": {"Vzz_1e21_V_per_m2": 4.05, "asymmetry": 0.0, "isotope": "87Sr", "quadrupole_coupling_size_MHz": 29.9, "highest_NQR_line_MHz": 4.98}, "V": {"Vzz_1e21_V_per_m2": -4.96, "asymmetry": 0.31, "isotope": "51V", "quadrupole_coupling_size_MHz": 6.23, "highest_NQR_line_MHz": 1.32}, "O1": {"Vzz_1e21_V_per_m2": 3.51, "asymmetry": 0.9, "isotope": "17O", "quadrupole_coupling_size_MHz": 2.18, "highest_NQR_line_MHz": 0.585}, "O2": {"Vzz_1e21_V_per_m2": -2.72, "asymmetry": 0.1, "isotope": "17O", "quadrupole_coupling_size_MHz": 1.68, "highest_NQR_line_MHz": 0.503}}}, "structure": {"origin_choice": 2, "cell": {"a": 10.561, "c": 4.97}, "sites": [["Na", "4e", 0, 0, 0], ["Sr", "2a", 0.25, 0.25, 0], ["V", "8l", 0.5332, 0.25, 0.5], ["O", "8m", 0.1326, 0.8674, 0.3451], ["O", "16n", 0.0529, 0.1818, 0.2651]], "relaxed_in": "r²SCAN", "starting_structure": "a measured one from the Crystallography Open Database"}, "ground_state": {"method": "r²SCAN", "program": "dft", "energy_above_hull_meV_per_atom": 0, "magnetic_order": "none"}, "notes_on_the_results": {"notes": ["Among the atoms of Na, Vzz lies along 4 different directions.", "Where the asymmetry is near 1, Vzz's sign and axis say little."]}, "run_times": {"this_property": ["r²SCAN single point with electric field gradients (38 atoms, 72 k-points): 11 s on 16 vCPUs (AMD EPYC)."]}}